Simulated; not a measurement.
{"step": "N2H4* → NH2NH* + H*", "covered_by": "PF3*, 3 in the cell, or 3.0 a nm²", "face": "Rh(111)", "about": "Part of a network of reactions for the thermal atomic layer deposition of Rh on itself. The slab was cut from the crystal at rev-vdW-DF2's lattice (a = 3.811 Å), and is 6.6 Å thick, with its lowest 50% of atoms held. In rev-vdW-DF2's tests of this slab with Cl, CO and an adatom, a finer k-mesh than the energies' moved an energy of adsorption by up to 0.01 eV (0.6%), a wider cell (where the site was the same) by 0.04 eV (2.1%), and more held layers by 0.06 eV (3.0%), where the percentages are of those energies' mean size. The clean slab has no moment in rev-vdW-DF2, but r²SCAN+rVV10 has a magnetic state that is 3 meV an atom lower, which isn't used.", "method": "Plane-wave PAW DFT in our DFT code. rev-vdW-DF2 made the structures and vibrations, from starts that learned potentials proposed, and r²SCAN+rVV10, optB88-vdW and RPBE are single points on those structures. optB88-vdW is close kin to rev-vdW-DF2, so their agreement shows little. RPBE has no dispersion, so it binds large fragments too weakly, to the slab and to each other. A star marks what is adsorbed. Energies are electronic, with no zero-point energy unless they say so. PET-MAD ran with D3 dispersion. The slab is Rh64, with its lowest 32 atoms held, in a cell of 1.01 nm² by 22.5 Å, with a dipole correction. Its k-mesh is 2×2 shifted for structures and 3×3 shifted for energies, which are extrapolated from a Gaussian smearing of 0.2 eV. Each energy had a search for lower electronic states. rev-vdW-DF2's also tested for a magnet, and the other methods have spin only where it found one. In a bond or a structure the slab's atoms are marked (s) and the layer's (l), and z is from the slab's highest atom under the layer alone. Atoms count as bonded within 1.22 times the sum of their covalent radii plus 0.1 Å, and hollows of different stacking aren't told apart. Wavenumbers are with the slab held still, so by the reduced mass the stretch of a bond to one of its atoms is too low, by up to about half where that atom is much the lighter. The layer is held still too, so the stretch of a heavy atom's bond to one of its light atoms can be several times too low. The layer's copies are spectators, and whatever the equation names is added to them. Every structure has that same count, which stay whole on the slab but are arranged anew, and its energy is taken against the layer alone, as its own search arranged it, which needn't be the lowest way. What is added can squeeze the spectators into the rest of a small cell, which can cost more than on a wide face at this coverage. Only a metal atom that is added, bare or in a complex, may bond to spectators, and not if one of its ligands is their like. Any other bond to one counts as another species, and so as another step. Whether such a layer would form, or last at a process's temperature, isn't tested here. Each reactant and product is at its lowest found, in a cell of its own with the whole layer.", "the_layer_alone_in_rev-vdW-DF2": {"copies_by_their_bonds": {"P to 1 Rh": 3}}, "search": "The learned potential PET-MAD began 18 scans and 40 guesses with the bonds half made, tried tops in 64 further arrangements of the spectators, and refined the lowest. DFT tried 3 of its lowest paths, and a lower one may exist. Moves between sites, of the spectators too, are taken to be faster than the step.", "known_errors": ["Against 15 barriers of small molecules on Ru, Rh, Ir and NiAl, derived from measurements (three are those of functionals that match molecular beams, one of them RPBE), the mean absolute error was 0.41 eV (46% of the mean size) in rev-vdW-DF2, 0.50 (55%) in r²SCAN+rVV10, 0.35 (39%) in optB88-vdW and 0.16 (18%) in RPBE. On average rev-vdW-DF2 put the 7 from the gas 0.56 eV (77%) too low, the 5 splittings on the surface 0.29 eV (31%) too low and the 3 recombinations 0.28 eV (22%) too high. In rev-vdW-DF2, 29 differences between them of over 0.2 eV (0.87 on average) were 58% off, and 86% had the right sign. So rev-vdW-DF2 missed our pass mark (0.2 eV and 25%, with differences under 50% off and 85% right in sign). RPBE met it. Trends between faces are barely tested. No measured case had a halogen, a precursor or a large ligand, or was on Mo or a silicide.", "That check is of clean faces. Among spectators only two values were checked, water's binding among O on Ru and CO's barrier to burning among O on Rh (with 0.44 of a layer, against the measured 0.5), and the mean absolute error was 0.18 eV (20% of the mean size) in rev-vdW-DF2, 0.33 (37%) in r²SCAN+rVV10, 0.18 (21%) in optB88-vdW and 0.27 (30%) in RPBE. These are too few for a pass.", "A lower arrangement may exist. A fragment that is no step's reactant has seldom had such a start.", "Of 161 random states and tops on covered faces, a search twice as long from another seed found one lower by over 0.1 eV for 29 (18%), by 1.12 eV at most, and only a higher one for 25. It found one for 1 of the 2 that had none.", "In 14 random cases with no spin in the narrower cells, VASP's r²SCAN+rVV10 gave the saddles' heights over their two ends within 0.008 eV of this program's on average (1.0% of their mean size), and 0.04 eV at worst."], "outcome": "The top is a saddle that was converged on DFT's forces, with a negative curvature along its mode. DFT relaxations from its two sides gave the structures before and after it. Those could stop at 0.05 eV/Å, so either may be a shelf and no true minimum.", "top_above_the_reactants_eV": {"covered": {"rev-vdW-DF2": 0.96, "r²SCAN+rVV10": 1.0, "optB88-vdW": 1.0, "RPBE": 1.03, "range": "0.07 eV, 7% of their mean size (0.04 eV without RPBE)"}, "clean": {"rev-vdW-DF2": 0.83, "r²SCAN+rVV10": 0.88, "optB88-vdW": 0.86, "RPBE": 0.88}}, "top_above_the_free_molecule_eV": {"covered": {"rev-vdW-DF2": -0.85, "r²SCAN+rVV10": -1.01, "optB88-vdW": -0.82, "RPBE": 0.28, "range": "1.29 eV, 174% of their mean size (0.19 eV without RPBE)", "signs": "differ, but only by RPBE's"}, "clean": {"rev-vdW-DF2": -0.73, "r²SCAN+rVV10": -0.88, "optB88-vdW": -0.66, "RPBE": 0.28}}, "top_above_the_products_eV": {"covered": {"rev-vdW-DF2": 1.24, "r²SCAN+rVV10": 1.38, "optB88-vdW": 1.2, "RPBE": 1.15, "range": "0.23 eV, 19% of their mean size (0.18 eV without RPBE)"}, "clean": {"rev-vdW-DF2": 1.24, "r²SCAN+rVV10": 1.38, "optB88-vdW": 1.21, "RPBE": 1.16}}, "reaction_energy_eV": {"covered": {"rev-vdW-DF2": -0.28, "r²SCAN+rVV10": -0.38, "optB88-vdW": -0.19, "RPBE": -0.12, "range": "0.26 eV, 107% of their mean size (0.19 eV without RPBE)", "signs": "agree"}, "clean": {"rev-vdW-DF2": -0.4, "r²SCAN+rVV10": -0.5, "optB88-vdW": -0.35, "RPBE": -0.28}}, "rise_of_the_top_from_the_clean_face_eV": {"rev-vdW-DF2": -0.13, "r²SCAN+rVV10": -0.12, "optB88-vdW": -0.15, "RPBE": 0.0, "range": "0.15 eV, of values near zero (0.03 eV without RPBE)", "signs": "too near zero to tell"}, "rates": {"about": "By transition-state theory, at kT/h over the highest in free energy of the top and the two sides, with no tunnelling, diffusion or count of equivalent paths. Where two fragments meet, a constant is per site, and is to be multiplied by both coverages. The adsorbate's atoms vibrate harmonically on a rigid slab, with imaginary modes and those under 50 cm⁻¹ raised to that, which understates the entropy of what is loosely bound. They leave out the layer's own vibrations and the entropy of its arrangements.", "°C": [200, 300, 400], "forward": {"rev-vdW-DF2_zero_point_change_to_the_top_eV": -0.24, "rev-vdW-DF2_prefactor_over_the_top_at_300_°C_per_s": "4.0e+12", "log10_rate_constant_per_s": {"rev-vdW-DF2": [4.8, 6.2, 7.2], "r²SCAN+rVV10": [4.4, 5.9, 7.0], "optB88-vdW": [4.4, 5.9, 6.9], "RPBE": [4.1, 5.7, 6.8], "range": [0.7, 0.5, 0.4], "range_without_RPBE": [0.4, 0.3, 0.3]}}, "backward": {"rev-vdW-DF2_zero_point_change_to_the_top_eV": -0.07, "rev-vdW-DF2_prefactor_over_the_top_at_300_°C_per_s": "2.2e+13", "log10_rate_constant_per_s": {"rev-vdW-DF2": [0.8, 3.1, 4.7], "r²SCAN+rVV10": [-0.6, 1.9, 3.6], "optB88-vdW": [1.3, 3.5, 5.0], "RPBE": [1.8, 3.9, 5.3], "range": [2.4, 2.0, 1.7], "range_without_RPBE": [1.9, 1.6, 1.4]}}, "from_the_gas": {"about": "Of an ideal gas that is trapped at every collision, and then either leaves or takes this step, on 15 sites a nm². It assumes a free way to where the path begins, which may be a ready hole in the layer, so the real chance may be orders of magnitude lower.", "collisions_per_site_and_s_at_10_Pa": [14000.0, 13000.0, 12000.0], "log10_chance_per_collision_if_the_way_in_is_free": {"rev-vdW-DF2": [0.0, 0.0, 0.0], "r²SCAN+rVV10": [0.0, 0.0, 0.0], "optB88-vdW": [0.0, 0.0, 0.0], "RPBE": [-6.1, -5.7, -5.4], "range": [6.1, 5.7, 5.4], "range_without_RPBE": [0.0, 0.0, 0.0]}}}, "in_rev-vdW-DF2": {"apart": {"N2H4*": "N to 1 Rh (×2)", "H*": "H to 3 Rh", "NH2NH*": "N to 2 Rh; N to 1 Rh"}, "along_the_path": {"before": {"eV_against_the_top_on_the_structures_mesh": -0.98, "parting_N1–H3_Å": 1.03, "bonded": "N to 1 Rh (×2)"}, "top": {"eV_against_the_top_on_the_structures_mesh": 0.0, "parting_N1–H3_Å": 1.59, "bonded": "N to 1 Rh (×2); H to 1 Rh"}, "after": {"eV_against_the_top_on_the_structures_mesh": -0.74, "parting_N1–H3_Å": 3.59, "bonded": "N to 1 Rh (×2); H to 3 Rh"}}, "at_the_top": {"bonds_to_the_slab_Å": {"N1–Rh(s)": [2.04], "H3–Rh(s)": [1.69], "N4–Rh(s)": [2.13]}, "own_bonds_Å": {"N1–H2": 1.03, "N1–N4": 1.44, "N4–H5": 1.03, "N4–H6": 1.03}, "bader_charge_e": 0.06, "bader_charges_e": {"N1": -0.6, "H2": 0.38, "H3": 0.12, "N4": -0.66, "H5": 0.41, "H6": 0.41}, "work_function_eV": {"the_layer_alone": 5.61, "with_it": 5.0}, "wavenumbers_cm-1": "811i 149 203 276 381 439 537 586 623 896 1081 1173 1185 1291 1555 3283 3302 3367", "to_the_nearest_spectators_Å": ["H5–F(l) 2.39", "H6–F(l) 2.42", "H6–F(l) 2.56"], "structure_Å": "N1 0.00 0.00 1.84; H2 0.67 -0.22 2.60; H3 -1.31 -0.71 1.28; N4 -0.47 1.35 1.95; H5 0.21 1.97 2.41; H6 -1.37 1.38 2.46; Rh(s) 0.56 -0.37 -0.09; Rh(s) -2.16 -0.44 -0.15; Rh(s) -0.78 1.93 -0.08; F(l) 2.21 3.19 2.88; F(l) -2.82 3.24 2.97; F(l) -3.67 0.36 2.93"}}, "doubts": ["The barrier to getting through the layer from the gas has no estimate here, and may be what limits this step."], "run_times": ["a search for a fragment's layers with the learned potential PET-MAD (96 atoms): 1,648 s on 16 vCPUs (AMD EPYC).", "anneals by molecular dynamics, and relaxations with a learned potential, and not DFT (76 atoms): 96 s on one shared H100.", "relaxations with a learned potential, and not DFT (76 atoms): 1 s on one shared H100.", "rev-vdW-DF2 relaxation of a slab in our DFT code, 4 runs (76 atoms): 60 to 144 s each on 16 vCPUs (AMD EPYC).", "rev-vdW-DF2 single point on a slab in our DFT code, with a search for lower electronic states, 3 runs (76 to 82 atoms): 48 to 252 s each on 16 vCPUs (AMD EPYC, Intel Xeon).", "a search for a fragment's poses with the learned potential PET-MAD (70 atoms): 148 s on 16 vCPUs (AMD EPYC).", "a search for a step's saddles with the learned potential PET-MAD, 2 runs (70 to 82 atoms): 1,057 to 1,372 s each on 16 vCPUs (AMD EPYC).", "a search for a fragment's poses among spectators with the learned potential PET-MAD (82 atoms): 356 s on 16 vCPUs (AMD EPYC).", "rev-vdW-DF2 search for a saddle and its ends in our DFT code, with the learned potential PET-MAD choosing the steps (82 atoms): 1,303 s on 16 vCPUs (Intel Xeon).", "r²SCAN+rVV10 single point on a slab in our DFT code, with a search for lower electronic states, 2 runs (76 to 82 atoms): 117 to 199 s each on 16 vCPUs (AMD EPYC).", "optB88-vdW single point on a slab in our DFT code, with a search for lower electronic states, 2 runs (76 to 82 atoms): 39 to 54 s each on 16 vCPUs (AMD EPYC).", "RPBE single point on a slab in our DFT code, with a search for lower electronic states, 2 runs (76 to 82 atoms): 44 to 69 s each on 16 vCPUs (AMD EPYC, Intel Xeon).", "rev-vdW-DF2 force constants of an adsorbate by finite differences in our DFT code (82 atoms): 649 s on 16 vCPUs (Intel Xeon)."]}